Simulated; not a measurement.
{"property": "capture of carriers at a defect's level", "host": "β-Ga₂O₃", "formula": "Ga2O3", "space_group": "C2/m", "defect": "Br on a site of O", "symbol": "Br_O", "level": "(+3/+2)", "lies_on": "site 1 of O's 3 kinds (3 Ga at a mean 1.91 Å in the crystal)", "series": ["Capture at the levels of Br_O in β-Ga₂O₃", "Capture at the (+3/+2) level of Br_O in β-Ga₂O₃, alone and with a neighbouring defect", "Capture at the (+3/+2) level of defects on a site of O in β-Ga₂O₃", "Capture at the (+3/+2) level of Br on an anion's site, in several hosts"], "method": "Every value is calculated by DFT, and not measured, in our plane-wave PAW DFT code. Each is under its method's name: the screened hybrid HSE06; DD-r²SCAN, which is r²SCAN with a share of 1/ε∞ = 0.265 of unscreened exact exchange; the middle-range hybrid HISS; or plain r²SCAN, whose gap is too narrow. The cell has 170 sites, on r²SCAN's lattice, with one mean-value k-point and smooth cutoffs centred on 510 eV (HSE06 and HISS) and 540 eV (DD-r²SCAN and r²SCAN). Each charge's start came from a search of many sites, shapes and spins in r²SCAN and HSE06. HSE06 relaxed those starts. To find two states that a downhill path joins, one charge's structure is then given the other charge and relaxed. Each method relaxed both states at those spins, and followed each along the line through the minima, with closed shells kept unpolarised. Lower electronic states were searched for at both minima's structures, and not at the other points. The points take a looser SCF tolerance than the default, which moved a test's energy by under 0.2 meV. Where the carrier leaves its orbital on the defect, the difference of the two curves is extended as a straight line. Levels have Kumagai and Oba's correction (Phys. Rev. B 89, 195205), and count from that method's own band edges. The ions beyond the cell are added, as a second vibration that a point charge displaces, to the relaxation energies, Huang–Rhys factors, light, barriers and cross-sections. Cross-sections follow Alkauskas, Yan and Van de Walle (Phys. Rev. B 90, 075202), on each method's anharmonic curves. All take HSE06's electron–phonon coupling with the bands within 26 meV of the edge, uncorrected for the cell's charge, and a point charge's Sommerfeld factor at HSE06's harmonic mean mass. That analysis is by our own code. There is no spin–orbit coupling, dispersion term, vibrational entropy or narrowing of the gap by vibrations.", "lab_check": {"result": "This kind missed most of the marks that were set before it was compared with measurements. Only its levels passed. The figures are HSE06's, mostly for Si, Ge and GaN, and no gate oxide or silicon nitride was checked.", "levels": "Passed in HSE06 and DD-r²SCAN, and missed in the other two. 55 of 57 were found, and missed by 0.13 eV on average (10% of the gap), and by up to 0.67. DD-r²SCAN's missed by 0.13, HISS's by 0.18 and r²SCAN's by 0.28. Differences within a host missed by 0.14 eV, which is 90% of their mean size, though those over 0.2 eV had the right sign in 93% of pairs. The only three in oxides (Ga₂O₃ and ZnO) were all about 0.4 eV too shallow (34 to 71% of their depth). HSE06's gaps of GaN and AlN are 8% too narrow, and the other hybrids' 5 to 16% too wide. Oxides' gaps may be further off.", "relaxation_energies": "Missed. 20 were too large by 0.17 eV on average (53% of the measured mean), as an offset and not a factor, and the other hybrids' were larger still. In GaN about 0.07 eV of that comes from how the measured ones are defined. Changes within a host were good to 28%, and those over 0.1 eV had the right sign in 96% of pairs. Ten phonon energies were 37% too low, largely as they leave out the ions beyond the cell.", "light": "Missed. All 16 energies were too low, by 0.45 eV on average (17%; DD-r²SCAN's missed by 12% and HISS's by 11%) and by up to 1.3 in ZnO, though changes over 0.2 eV within a host all had the right sign. Ten widths in GaN were within 11% on average, but their order was unreliable.", "cross_sections": "Missed badly. 30 of 44 got a value. The 16 that release under three times their relaxation energy were off by a median factor of 10, and by up to 10⁵. The other 14 were off by a median factor of about 6,000, and by up to 10¹⁰ or more, nearly all too low, as were all 7 at attractive centres.", "barriers": "Missed. The cross-sections' own had a value for only 11, which missed by 0.02 eV on average, or as much as their size. Of the 16 classical barriers on the curves, 8 were under 0.1 eV, and the rest were 0.12 to 2.3 eV. So a high barrier or a small cross-section here doesn't show that the real capture is slow."}, "known_error": "A random sample, of 69 levels of 25 defects, was repeated in HSE06 in a cell about twice as large, at one k-point. In gaps over 2 eV the levels moved by 0.3% of the gap on average, the relaxation energies by 1.5% of their mean and the barriers by 5% of theirs. In narrower gaps those were 1.3%, 7% and 27%, the last mostly in a few cases. Cross-sections typically moved under twofold, but at worst by over 10⁵ (in Ge). By the later, fuller set of those repeats, about one in nine distances between the minima, and one in seven Huang–Rhys factors, moved by 10% or more. Searching 26 crossings in all coordinates changed their barriers by about 20% of their mean, and lowered 5 by over 0.1 eV. In a small cell, VASP's HSE06 repeated 172 sums of the two relaxation energies to 0.3% of their mean in the wider gaps, and to 0.5% in the narrower. In one more it ended in another electronic state, and was 55% higher. A barrier that rests on an extended curve is rough. Searching 47 defects again, with three times the random moves, found a state that was over 0.1 eV lower at 5 of their 154 stable charges (3%), all in oxides.", "definitions": "Q is the mass-weighted distance along the straight line from the higher charge's minimum (x = 0) to the lower's (x = 1). A charge's relaxation energy is its energy at the other's structure above its own minimum. Its phonon energy is from the cell's curvature along Q about that minimum, and its Huang–Rhys factor counts the phonons in its relaxation. A barrier on the curves is the least classical energy at which the two states meet, with the carrier at its band's edge. Tunnelling or a crossing off the line can make a real activation energy far lower, and a repulsive centre's field adds to it. Marcus's is (released − λ)²/4λ, for the mean relaxation energy λ, where the two are within twofold. A capture is inverted if it releases more than the final charge's relaxation energy. Light's energies are vertical ones, between the level and that band's edge. They're given where they lie in the gap and both charges keep the carrier on the defect, and don't show that it glows. A width is at half height, for a Gaussian. It takes one vibration along the line for all those in the cell, and so is narrower than they would give wherever soft and stiff ones both take part. A cross-section is for direct capture by many phonons alone, into one final structure, and is the coefficient over √(3kT/m), with the density-of-states mass. It leaves out capture through excited or hydrogen-like states, other vibrations, Auger capture and light, so a real one can be far larger. The carrier is taken to be in its band, though many oxides trap holes by themselves. A host's atom between the sites, with an empty site beside it, has sometimes just swung aside by about 1 Å, with its bonds whole. A small v is a vacancy.", "notes_with_values_in_HSE06_unless_they_name_another_method": ["In this host HSE06 traps a hole with no defect, about 0.24 eV from its band's edge. So a defect binds one only by as much as its level is deeper than that.", "Some of these results are doubtful; see the notes after them."], "band_gap_eV": {"HSE06": 4.21, "DD-r²SCAN": 5.54, "HISS": 5.39, "r²SCAN": 3.02}, "level_above_valence_band_eV": {"HSE06": 0.59, "DD-r²SCAN": 1.0, "HISS": 1.11}, "distance_between_the_minima_u½Å": {"HSE06": 5.34, "DD-r²SCAN": 6.11, "HISS": 6.08}, "longest_move_of_an_atom_Å": {"HSE06": 0.59, "DD-r²SCAN": 0.69, "HISS": 0.7}, "part_of_each_relaxation_energy_from_ions_beyond_the_cell_eV": 0.3, "states": [{"charge": 3, "net_spin_μB": 0, "structure_in_HSE06": "One Ga lies between the sites, with 6 O at 1.82 to 2.36 Å and 1 Br at 2.77 Å. One Br lies 0.76 Å from a 3-fold site of O, with 1 O at 1.81 Å and 3 Ga at 2.59 to 2.87 Å. A 4-fold site of Ga is empty, 1.22 Å from the Ga and 1.58 Å from the Br. Those two atoms are 2.77 Å apart. Of the host's other atoms, these have drawn apart: O–Ga from 1.94 to 2.79 Å.", "relaxation_is_a_rough_one_from_an_extended_curve_in": "HSE06, DD-r²SCAN and HISS", "relaxation_energy_eV": {"HSE06": 2.17, "DD-r²SCAN": 2.68, "HISS": 3.14}, "phonon_energy_meV": {"HSE06": 42, "DD-r²SCAN": 46, "HISS": 48}, "Huang_Rhys_factor": {"HSE06": 49.0, "DD-r²SCAN": 55.0, "HISS": 62.0}}, {"charge": 2, "net_spin_μB": 1, "structure_in_HSE06": "One Br lies 0.59 Å from a 3-fold site of O, with 4 Ga at 2.48 to 3.04 Å and 8 O at 2.50 to 3.05 Å. Of the host's other atoms, these have drawn together: Ga–Ga from 3.61 to 2.92 Å. Only an atom's twelve nearest neighbours are counted, and others may be as near as the last.", "relaxation_energy_eV": {"HSE06": 2.65, "DD-r²SCAN": 2.96, "HISS": 3.02}, "phonon_energy_meV": {"HSE06": 23, "DD-r²SCAN": 23, "HISS": 23}, "Huang_Rhys_factor": {"HSE06": 110.0, "DD-r²SCAN": 120.0, "HISS": 120.0}}], "electron_capture": {"reaction": "Br_O(+3) + e⁻ → Br_O(+2)", "centre": "attractive", "energy_released_eV": {"HSE06": 3.62, "DD-r²SCAN": 4.54, "HISS": 4.28}, "barrier_rests_on_an_extended_curve_in": "HSE06, DD-r²SCAN and HISS", "Marcus's_barrier_eV": {"HSE06": 0.15, "DD-r²SCAN": 0.26, "HISS": 0.12}, "emitted_light_eV": {"HSE06": 0.97, "DD-r²SCAN": 1.57, "HISS": 1.26}, "its_width_at_0_K_eV": {"HSE06": 0.67, "DD-r²SCAN": 0.72, "HISS": 0.73}, "doubts_on_the_cross_section": "In HSE06, DD-r²SCAN and HISS the curves cross close to the minimum at which the coupling was taken, where a coupling that is linear in the move vanishes, so the cross-section may be off tenfold or more, mostly by being too small. An attractive centre often captures much faster through its hydrogen-like states.", "direct_multiphonon_cross_section_at_300_K_cm²": {"HSE06": 4.7e-15, "DD-r²SCAN": 5.4e-17, "HISS": 7.7e-16}, "its_range_among_the_hybrids_in_decades": 1.9, "in_HSE06": {"coupling_eV_per_u½Å": 0.17, "coupling_taken_at": "Br_O(+3)", "Sommerfeld_factor_at_300_K": 23.0, "coefficient_at_300_K_cm³_per_s": 1.1e-07, "cross_section_cm²": {"150 K": 4e-15, "450 K": 6.6e-15}, "its_activation_energy_near_300_K_eV": 0.02}}, "hole_capture": {"reaction": "Br_O(+2) + h⁺ → Br_O(+3)", "centre": "repulsive", "energy_released_eV": {"HSE06": 0.59, "DD-r²SCAN": 1.0, "HISS": 1.11}, "Marcus's_barrier_eV": {"HSE06": 0.34, "DD-r²SCAN": 0.29, "HISS": 0.32}, "absorbed_light_that_frees_the_carrier_eV": {"HSE06": 3.24, "DD-r²SCAN": 3.97, "HISS": 4.13}, "doubts_on_the_cross_section": "A point charge overstates the repulsion of so heavy or weakly screened a carrier.", "direct_multiphonon_cross_section_at_300_K_cm²": {"HSE06": "under 1e-24", "DD-r²SCAN": "under 1e-24", "HISS": "under 1e-24"}, "in_HSE06": {"coupling_eV_per_u½Å": 0.01, "coupling_taken_at": "Br_O(+3)", "Sommerfeld_factor_at_300_K": 2.8e-09}}, "agreement_between_methods": {"the_level_lies": {"in the gap's lower half": "HSE06, DD-r²SCAN and HISS"}, "the_lower_barrier_on_the_curves_is": {"the electron's": "HSE06 and HISS", "neither, within 0.05 eV or both too high": "DD-r²SCAN"}, "the_electron's_capture_is": {"inverted": "HSE06, DD-r²SCAN and HISS"}, "the_hole's_capture_is": {"not inverted": "HSE06, DD-r²SCAN and HISS"}, "range_of_λ_among_the_hybrids_as_percent_of_its_mean": 24}, "atoms_in_HSE06": {"orbital_that_takes_the_carrier": "By Löwdin's projections at x = 0.4 and one k-point, which can make like atoms differ, it has 42% on Br1 (mostly p) and 37% on O2 (mostly p), and 2% on the half of the atoms that is furthest from the defect.", "bonds_and_near_distances_that_change_most_Å_from_+3_to_+2": ["O2–Br1 1.805 → 2.502", "O2–Ga3 2.785 → 2.150", "Ga1–O5 2.276 → 2.685", "Ga1–O6 2.330 → 2.713", "Ga1–Br1 2.772 → 2.475", "Ga2–Br1 2.875 → 2.644"], "columns": "atom | place at x = 0, in Å from the defect's middle | move to x = 1, in Å | moments at x = 0 and 1, in μB | Bader charges likewise", "nearest_atoms": ["Ga1 | -0.63 -0.06 -1.17 | 0.17 -0.02 0.39 | 0.00 0.00 | 1.98 1.93", "Br1 | 0.79 0.14 1.21 | -0.04 -0.10 0.17 | 0.00 0.24 | 0.33 -0.38", "O1 | -1.19 -1.55 -0.29 | -0.03 -0.08 -0.07 | 0.00 0.01 | -1.32 -1.31", "O2 | 2.34 1.00 0.83 | 0.40 0.35 -0.26 | 0.00 0.60 | -1.01 -0.95", "O3 | -1.25 1.46 -0.36 | 0.01 0.03 -0.02 | 0.00 0.00 | -1.32 -1.32", "O4 | 1.20 -0.10 -1.52 | 0.01 0.01 0.01 | 0.00 0.00 | -1.34 -1.33", "O5 | -0.62 1.31 -2.99 | 0.03 0.07 -0.05 | 0.00 0.00 | -1.34 -1.34", "O6 | -0.63 -1.50 -3.00 | 0.04 -0.06 -0.05 | 0.00 0.00 | -1.35 -1.34", "O7 | -2.83 -0.10 -2.02 | -0.06 0.01 -0.03 | 0.00 0.00 | -1.36 -1.35", "Ga2 | -0.10 -1.78 3.15 | -0.01 0.02 -0.05 | 0.00 0.02 | 2.00 2.00", "Ga3 | 3.08 3.09 -0.85 | -0.04 -0.08 0.10 | 0.00 0.01 | 2.02 2.05"]}, "curves_in_HSE06": {"columns": "x | Q in u½Å | the cell's energy in eV above its own minimum, of Br_O(+3) | of Br_O(+2). Brackets mark a point that the curve leaves out, as one charge's electrons are changing their state there or before it, and a dash one that wasn't obtained.", "points": ["-0.52 | -2.77 | 2.652 | –", "-0.41 | -2.17 | 1.444 | –", "-0.29 | -1.53 | 0.634 | –", "-0.18 | -0.98 | 0.230 | (3.425)", "0.00 | 0.00 | 0.000 | 2.353", "0.20 | 1.07 | 0.186 | 1.364", "0.40 | 2.13 | 0.606 | 0.696", "0.60 | 3.20 | 1.092 | 0.286", "0.80 | 4.27 | 1.490 | 0.068", "1.00 | 5.34 | (1.716) | 0.000", "1.28 | 6.86 | (1.884) | 0.148", "1.56 | 8.34 | (2.250) | 0.662", "1.78 | 9.49 | (3.012) | 1.481", "1.97 | 10.49 | – | 2.697"]}, "host_crystal": {"primitive_cell_Å": ["0.0000 3.0398 0.0000", "-1.3888 0.0000 5.6410", "6.1283 -1.5199 0.0022"], "supercell_matrix": [[-2, -2, -1], [-4, 1, 0], [1, -1, -2]], "nearest_image_Å": 12.6, "means_over_directions_in_r²SCAN": {"optical_permittivity": 3.78, "static_permittivity": 11.0, "mean_longitudinal_optical_phonon_meV": 80}, "masses_of_one_band_and_valley_in_HSE06": {"electron": {"density_of_states": 0.27, "harmonic_mean": 0.27}, "hole": {"density_of_states": 3.7, "harmonic_mean": 3.6}}}, "notes_on_the_results": {"notes_with_values_in_HSE06_unless_they_name_another_method": ["Br_O(+2) is never the lowest charge (a negative U), by at least 0.18 eV: +3 and +1 are equal at 0.40 eV from the valence band's edge.", "In DD-r²SCAN and HISS an atom moves by over 0.6 Å, so one straight vibration describes the change only roughly.", "In r²SCAN a carrier spread over the cell on relaxing, so there are no values."]}, "run_times": ["HSE06 relaxation and search for lower electronic states in our DFT code, 3 runs (170 atoms): 30 to 33 s each on one H100.", "HSE06 in our DFT code: both charges' relaxations, the points of both curves, and the searches for lower electronic states (170 atoms): 255 s on one H100.", "HSE06 relaxation of the perfect supercell, and band edges in the primitive cell, in our DFT code (170 atoms): 19 s on one H200.", "HSE06 electron–phonon couplings with the band edges in our DFT code (170 atoms): 82 s on one H100.", "DD-r²SCAN in our DFT code: both charges' relaxations, the points of both curves, and the searches for lower electronic states (170 atoms): 349 s on one H100.", "DD-r²SCAN relaxation of the perfect supercell, and band edges in the primitive cell, in our DFT code (170 atoms): 17 s on one H200.", "HISS in our DFT code: both charges' relaxations, the points of both curves, and the searches for lower electronic states (170 atoms): 352 s on one H100.", "HISS relaxation of the perfect supercell, and band edges in the primitive cell, in our DFT code (170 atoms): 51 s on one H200.", "r²SCAN in our DFT code: both charges' relaxations, the points of both curves, and the searches for lower electronic states (170 atoms): 1,158 s on 32 vCPUs (AMD EPYC 9755).", "r²SCAN relaxation of the perfect supercell, and band edges in the primitive cell, in our DFT code (170 atoms): 20 s on 32 vCPUs (AMD EPYC)."]}